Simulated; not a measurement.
{"formula": "LiFeAs", "space_group": "P4/nmm", "property": "electric field gradients and quadrupole couplings", "method": {"name": "r²SCAN", "program": "dft", "known_error": "In our tests on 74 crystals, none a known magnet or with a U, 83 quadrupole couplings lay typically 10% from the measured ones, but small ones can be far off, and in four salts with nearly degenerate d orbitals Fe's Mössbauer splittings were mostly 1.6 to 3 times too large."}, "notes": ["The gradients are for atoms at rest. Vzz is the tensor's principal value of largest size. A coupling is the size of eQVzz/h, for the isotope's tabulated quadrupole moment Q (Stone, IAEA, INDC(NDS)-0833, 2021).", "The gradients are those of the magnetic state, whose order, uneven filling of the orbitals or slight distortion can give a site a gradient or an asymmetry that the structure's symmetry forbids. Where it makes a site's atoms differ, the largest is given. An NQR line leaves out the hyperfine field of that order, which would split it.", "The remaining notes are on the crystal's structure and ground state.", "In square sheets of Fe in tetrahedra, r²SCAN gives moments that are too large, and often a gap. Real crystals with such sheets are mostly metals, with smaller moments or, as in FeSe and LiFeAs, no magnetic order.", "r²SCAN can give a metal moments that are too large, or that the real one lacks, and can choose the wrong order."], "caution": "Some of these results are doubtful; see the notes after them.", "values": {"sites": {"Li": {"Vzz_1e21_V_per_m2": -0.04, "asymmetry": 0.41, "isotope": "7Li", "quadrupole_coupling_size_MHz": 0.041, "highest_NQR_line_MHz": 0.021}, "Fe": {"Vzz_1e21_V_per_m2": -3.15, "asymmetry": 0.15}, "As": {"Vzz_1e21_V_per_m2": -3.43, "asymmetry": 0.86, "Vzz_axis": "along c (towards a neighbouring Li)", "isotope": "75As", "quadrupole_coupling_size_MHz": 25.8, "highest_NQR_line_MHz": 14.4}}}, "structure": {"origin_choice": 2, "cell": {"a": 3.864, "c": 6.322}, "sites": [["Li", "2c", 0.25, 0.25, 0.3425], ["Fe", "2a", 0.75, 0.25, 0], ["As", "2c", 0.25, 0.25, 0.7628]], "relaxed_in": "r²SCAN", "starting_structure": "a measured one from the Crystallography Open Database"}, "measured": ["The measured highest quadrupole resonance of its As atoms is 21.12 MHz, for ⁷⁵As, at 20 K, by nuclear quadrupole resonance, on a powder (Li et al., arXiv:1004.1688, 2010)."], "ground_state": {"method": "r²SCAN", "program": "dft", "energy_above_hull_meV_per_atom": 0, "magnetic_order": "antiferromagnetic"}, "notes_on_the_results": {"notes": ["By Löwdin's projections, As's p orbital along the axis of Vzz holds 1.48 electrons, and the two across it 1.43 each on average. These counts move charge from anions to cations, so they compare only between sites with like neighbours, and to about 0.03 electron. In our tests an imbalance of under 0.2 electron followed the gradient poorly.", "At Li and Fe, a coarser mesh of k-points may change the gradient by up to a quarter, or by 0.04 × 10²¹ V/m² where it is small.", "Where the asymmetry is near 1, Vzz's sign and axis say little.", "The remaining notes are on the crystal's structure and ground state.", "Its volume ends 5% larger than in the measured structure from which it began, which is beyond the usual error.", "Learned potentials relaxed some other structures of this formula and put them higher, and DFT didn't calculate them, so one may still be lower.", "In its magnetic order, a distortion strains the crystal by up to 2.1%, which is averaged out in the structure that is given."]}, "run_times": {"this_property": ["r²SCAN single point with electric field gradients, 2 runs (12 atoms, spin-polarised): 48 s (480 k-points) and 70 s (1,125 k-points) on 16 vCPUs (AMD EPYC).", "r²SCAN single point (12 atoms, 512 k-points, spin-polarised): 39 s on 16 vCPUs (AMD EPYC).", "Together these used 42 vCPU-minutes."]}}